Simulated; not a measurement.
{"formula": "CoPdO2", "space_group": "R-3m", "property": "relaxed structure and ground state", "method": {"name": "r²SCAN+U (U = 2.3 eV on Co)", "program": "dft", "in_general": "The crystal is relaxed with density functional theory in a plane-wave PAW code, using r²SCAN+U, with spin. That is r²SCAN, a meta-GGA functional, with Dudarev's U of 1.4 eV on Ti, 1 eV on V, 1 eV on Cr, 1.7 eV on Mn, 2.5 eV on Fe, 2.3 eV on Co, 2.4 eV on Ni, 2.7 eV on Mo and 3 eV on W. DFT starts from a learned potential's guess (PET-MAD or PET-OMat) where that lies near the starting structure, and from the starting structure too where the guess goes far. A few collinear magnetic orders are tried wherever a moment survives, and the relaxation keeps the starting symmetry unless such an order, or an order of the orbitals, lowers it. All this is at 0 K, for perfectly ordered crystals, without zero-point energy, spin–orbit coupling or long-range dispersion forces. Each U acts on the metal's d orbitals, made orthogonal to its neighbours' orbitals. Shinagawa et al. fitted the values to oxides' enthalpies and cathodes' voltages (2026, arXiv:2611.35542), and we refitted V's and Fe's to measured enthalpies, since theirs act on other orbitals and are too strong on these. With a U the d electrons can settle in several states, so the DFT code searches for the lowest within the cell. Where its orbitals have less symmetry than the crystal, the atoms are free to follow. Bonding puts some charge into orbitals that are formally empty, most often under 0.4 of an electron for each orbital and spin, but up to about 0.75 in those that point at the anions around trivalent or tetravalent Mn or Ni. So a d shell's printed occupations add up to more than its ion's count, by about 0.3 for a divalent ion in an oxide, 1 for a trivalent one, 2 for a tetravalent one, and 2 to 4.5 where it is formally empty.", "caveats": ["The reference energies of O₂, F₂, Cl₂ and each metal with a U, and most values of U, were fitted to measured formation enthalpies, which may have included this crystal's."]}, "values": {"volume_Å3_per_atom": 10.26, "density_g_per_cm3": 7.99, "formation_energy_eV_per_atom": -1.0, "band_gap_eV": 0.0, "magnetic_order": "none"}, "structure": {"cell": {"a": 2.829, "c": 17.764}, "sites": [["Co", "3a", 0, 0, 0], ["Pd", "3b", 0, 0, 0.5], ["O", "6c", 0, 0, 0.3877]], "relaxed_in": "r²SCAN+U (U = 2.3 eV on Co)", "starting_structure": "a calculated one from the Materials Project", "before_relaxation": {"space_group": "R-3m", "cell": {"a": 2.863, "c": 17.873}, "sites": [["Co", "3a", 0, 0, 0], ["Pd", "3b", 0, 0, 0.5], ["O", "6c", 0, 0, 0.3875]]}}, "notes_on_the_results": {"notes": ["Relaxed CoPdO₂: space group R-3m, 4 atoms in the primitive cell, 10.26 Å³ per atom, 7.99 g/cm³", "Neighbours: Co has 6 O at 1.90 Å [CoO₆ octahedron, angles 84 to 96°]. Pd has 2 O at 1.99 Å (180° apart) and 6 Pd at 2.83 Å. O has 3 Co at 1.90 Å and 1 Pd at 1.99 Å. The shortest Co–Co distance is 2.83 Å and Co–Pd 3.38 Å.", "Formation energy: −1.000 eV per atom, from Co's fitted energy, fcc Pd (space group Fm-3m, ferromagnetic in r²SCAN+U, unlike the real metal; the moments lower it by about 10 meV per atom) and O₂'s fitted energy.", "Magnetism: no moments.", "This is the lowest state found from 12 collinear starts. On the structure relaxed from parallel spins, rougher runs with fewer k-points give the states these energies in meV per Co, by the share of Co–Co pairs that are opposed: no moments, 0; none at 2.83 Å and all at 6.14 Å (1.9 μB on Co), +761; parallel (2.0 μB on Co), +769; 2/3 at 2.83 Å and 1/3 at 6.14 Å (2.0 μB on Co), +820. With each relaxed and with the full k-points, this state lies 519 meV per Co below parallel spins. The list leaves out further states, from +838 up.", "Occupations of the d shells' natural orbitals, out of 1 for each spin, with U = 2.3 eV on Co: Co, 0.99 × 3, 0.34 × 2 in both spins.", "A run that starts from free atoms' orbitals, with high parallel spins, ends instead in another metallic state with moments of 2.9 μB. Before any relaxation, that lies 329 meV per atom above the lowest state that a search of the orbitals finds.", "Band gap (r²SCAN+U): none, so it is a metal. The density of states at the Fermi level, averaged over about 0.1 eV, is 0.12 per eV per atom."]}, "run_times": {"this_calculation": ["r²SCAN+U single point, 24 runs: from 4 s (4 atoms, 400 k-points, light settings) to 17 s (8 atoms, 200 k-points, spin-polarised, light settings) on 4 vCPUs, summing to 3.9 min.", "r²SCAN+U single point (8 atoms, 1,323 k-points, spin-polarised): 25 s on 16 vCPUs (AMD EPYC).", "r²SCAN+U search for the lowest filling of the orbitals, 2 runs (4 atoms, 50 k-points, spin-polarised, light settings): 17 to 50 s each on 4 vCPUs (Intel Xeon).", "r²SCAN+U relaxation, 11 runs: from 7 s (4 atoms, 1,323 k-points, spin-polarised, 6 steps) to 97 s (8 atoms, 560 k-points, spin-polarised, 8 steps) on 16 vCPUs, summing to 6.0 min.", "r²SCAN+U relaxation (4 atoms, 800 k-points, spin-polarised, 7 steps): 13 s on 4 vCPUs (AMD EPYC).", "r²SCAN+U relaxation (4 atoms, 1,323 k-points, spin-polarised, 3 steps): 10 s on 16 vCPUs (AMD EPYC).", "r²SCAN+U single point with band energies (4 atoms, 5,776 k-points, bands at 582 k-points): 17 s on 4 vCPUs (AMD EPYC).", "Together these used 2.1 vCPU-hours."]}}